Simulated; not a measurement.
{"formula": "Ti3SiC2", "space_group": "P6_3/mmc", "property": "relaxed structure and ground state", "method": {"name": "PBE+D3", "program": "dft", "in_general": "The crystal is relaxed with density functional theory in a plane-wave PAW code, using PBE+D3, with spin. That is PBE, a GGA functional, with the D3(BJ) correction for dispersion forces. DFT starts from a learned potential's guess (PET-MAD or PET-OMat) where that lies near the starting structure, and from the starting structure too where the guess goes far. A few collinear magnetic orders are tried wherever a moment survives, and the relaxation keeps the starting symmetry unless such an order lowers it. All this is at 0 K, for perfectly ordered crystals, without zero-point energy, spin–orbit coupling or a Hubbard U."}, "structure": {"cell": {"a": 3.037, "c": 17.528}, "sites": [["Ti", "2a", 0, 0, 0], ["Ti", "4f", "1/3", "2/3", 0.1355], ["Si", "2b", 0, 0, 0.25], ["C", "4f", "1/3", "2/3", 0.5724]], "relaxed_in": "PBE+D3", "starting_structure": "a measured one from the Crystallography Open Database", "before_relaxation": {"space_group": "P6_3/mmc", "cell": {"a": 3.058, "c": 17.623}, "sites": [["Ti", "2a", 0, 0, 0], ["Ti", "4f", "1/3", "2/3", 0.1355], ["Si", "2b", 0, 0, 0.25], ["C", "4f", "1/3", "2/3", 0.5722]]}}, "values": {"volume_Å3_per_atom": 11.67, "density_g_per_cm3": 4.64, "formation_energy_eV_per_atom": -0.899, "band_gap_eV": 0.0, "magnetic_order": "none"}, "measured": ["Measured at an unlisted temperature: a = 3.058 Å and c = 17.623 Å (Kisi et al., Journal of Physics and Chemistry of Solids, 1998; COD 9009647). The relaxed volume is 1.9% smaller. In the measured cell, the relaxed fractional coordinates put every atom within 0.01 Å of its measured place."], "notes_on_the_results": {"notes": ["Relaxed Ti₃SiC₂: space group P6_3/mmc, 12 atoms in the primitive cell, 11.67 Å³ per atom, 4.64 g/cm³", "Neighbours: Ti1 has 6 C at 2.16 Å and 12 Ti (6 at 2.95 and 6 at 3.04 Å) [TiC₆ octahedron]. Ti2 has 3 C at 2.07 Å, 3 Si at 2.66 Å and 9 Ti (3 at 2.95 and 6 at 3.04 Å). Si has 6 Ti at 2.66 Å. C has 6 Ti (3 at 2.07 and 3 at 2.16 Å) [CTi₆ octahedron]. The shortest Si–Si distance is 3.04 Å.", "Formation energy: −0.899 eV per atom, from ω-Ti (space group P6/mmm; PBE+D3 puts this form 15 meV per atom lower than hcp Ti), Si (space group Fd-3m) and graphite (space group P6_3/mmc).", "Magnetism: no moments. No lower state came from starting with parallel spins.", "Band gap (PBE+D3): none, so it is a metal. The density of states at the Fermi level, averaged over about 0.1 eV, is 0.36 per eV per atom."]}, "run_times": {"this_calculation": ["PBE+D3 single point, 5 runs (12 atoms): from 4 s (288 k-points, light settings) to 11 s (288 k-points, spin-polarised, light settings) on 4 vCPUs (AMD EPYC), summing to 37 s.", "PBE+D3 relaxation (12 atoms, 432 k-points, 6 steps): 33 s on 4 vCPUs (Intel Xeon).", "PBE+D3 single point with band energies (12 atoms, 507 k-points, bands at 162 k-points): 14 s on 4 vCPUs (AMD EPYC).", "s-dftd3, D3 dispersion energies at several volumes (12 atoms): 1 s on 4 vCPUs (Intel Xeon).", "Together these used 5.7 vCPU-minutes."]}}